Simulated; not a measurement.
{"formula": "Sr2InAlS5", "space_group": "Cmc2_1", "property": "large polarons", "method": {"name": "r²SCAN, by Fröhlich's model and Feynman's solution of it, from the band masses, the Born charges and the vibrations at Γ", "program": "dft", "known_error": "In our tests on six simple semiconductors and halides, the electrons' coupling lay within 20% of the value that follows from measurements in five (listed by Devreese, arXiv:cond-mat/0004497) and was half of it in CuCl (whose measured phonon we took from memory), and holes, edges of d or f bands and compounds of Pb, Bi or Po weren't tested."}, "notes": ["Spin–orbit coupling is left out. Where an edge is made of the levels of In, other than s levels, it can change that carrier's mass severalfold, and the other values change with the mass.", "Masses are in electron masses, at the polar phonons' energy from each band edge, and α is the Fröhlich coupling. The model leaves out short-range forces, which can trap a carrier whatever its α.", "The remaining notes are on the crystal's structure and ground state.", "The gap in r²SCAN is typically 20 to 30% too narrow, by our tests."], "values": {"electron_frohlich_coupling": 1.78, "electron_polaron_binding_meV": 53, "electron_polaron_mass_m_e": 0.55, "hole_frohlich_coupling": 3.76, "hole_polaron_binding_meV": 113, "hole_polaron_mass_m_e": 4.6, "mean_longitudinal_polar_phonon_meV": 29}, "structure": {"cell": {"a": 3.877, "b": 17.774, "c": 12.196}, "sites": [["Sr", "4a", 0, 0.1128, 0], ["Sr", "4a", 0, 0.1242, 0.3657], ["In", "4a", 0, 0.2164, 0.6502], ["Al", "4a", 0, 0.4386, 0.2406], ["S", "4a", 0, 0.0476, 0.6396], ["S", "4a", 0, 0.2865, 0.0078], ["S", "4a", 0, 0.3161, 0.2968], ["S", "4a", 0, 0.3557, 0.6791], ["S", "4a", 0, 0.4984, 0.3992]], "relaxed_in": "r²SCAN", "starting_structure": "a calculated one from the Alexandria database"}, "ground_state": {"method": "r²SCAN", "program": "dft", "energy_above_hull_meV_per_atom": 23, "magnetic_order": "none"}, "notes_on_the_results": {"notes": ["ε∞ is 5.17 and ε₀ is 14.5, and 1/ε∞ − 1/ε₀, as a mean over directions, is 0.124. The longitudinal polar modes that screen most lie between 12 and 53 meV. One mean stands for them only roughly.", "Electrons, at Γ: the conductivity mass is 0.39, and α uses ⟨√m⟩² = 0.40. Summed over the polar modes, α is 1.78, and with a mean phonon of 29 meV the length √(ħ/2mω) is 18.2 Å. The polaron is bound by 52.6 meV, and its mass is 0.55.", "Holes, at Γ: the conductivity mass is 1.6, and α uses ⟨√m⟩² = 1.7. Summed over the polar modes, α is 3.76, and with a mean phonon of 29 meV the length √(ħ/2mω) is 8.8 Å. The polaron is bound by 113 meV, and its mass is 4.6. With the band's anisotropy, the coupling adds to the polaron's mass, to first order, as α = 4.78 would in a round band. By direction and band, the masses run from about 0.55 to 4.0 or more, so one mass stands for them only roughly. The band is no ellipsoid, and by a rough estimate its warping could change the polaron's mass by a tenth to a fifth.", "Each band within 0.12 eV of an edge is calculated out to 0.4 Å⁻¹ from it, and interpolated smoothly between the calculated directions. The conductivity mass is from the carriers' mean squared speed in those bands, by Boltzmann's weights. Their kT is set to two fifths of the phonons' energy, so that a parabolic band's current would be carried at that energy.", "For the coupling and the range of masses, a band is taken as a parabola in each direction, which understates α and the polaron's mass where it flattens further out. Where it doesn't reach the phonons' energy, the parabola is fitted where it comes nearest to that, and is rough. In the coupling, a split-off band counts by its Boltzmann factor at 300 K, or is left out if it's over 0.04 eV away and flat in some direction. A polaron's mass is the conductivity mass times the factor that Feynman's whole solution gives for the ellipsoid that best fits its band."]}, "run_times": {"this_property": ["r²SCAN DFPT Γ-point phonons, permittivity and Born charges with their ground state (18 atoms, 40 k-points, further k-points of its own for the field's response): 1.7 min on 16 vCPUs (Intel Xeon).", "r²SCAN single point with band energies (18 atoms, 24 k-points, bands at 56 k-points): 25 s on 16 vCPUs (Intel Xeon).", "r²SCAN single point with band energies (18 atoms, 24 k-points, bands at 5 k-points): 28 s on 4 vCPUs (Intel Xeon).", "r²SCAN single point with band energies (18 atoms, 24 k-points, bands at 169 k-points): 1.9 min on 4 vCPUs (Intel Xeon).", "Together these used 43 vCPU-minutes."]}}